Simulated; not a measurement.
{"material": "amorphous Zr₂Al₂O₇", "defect": "interstitial H", "method": "These results are calculated by density functional theory, in the hybrid HSE06 unless a key names another functional. The film is modelled by 6 periodic cells, with no surface, which were chosen from 8 for a low energy and a wide gap. First the learned potential PET-MAD-S 1.6 quenched them from the melt at about 60 K/ps, with springs to keep hot anions from pairing. r²SCAN then aged each by keeping whichever of over 100 local disturbances lowered it, and r²SCAN+rVV10 relaxed it to zero stress. Plain r²SCAN then relaxed its atoms once more. Each site is a random hollow of a cell. The film only relaxes about the defect, and isn't melted or annealed with it, so an impurity that was there during growth may be bonded otherwise. The search can move the defect by a bond or more, and to another place at each charge. Our plane-wave PAW DFT code relaxed each charge at fixed volume and spin, first in r²SCAN (500 eV) from distorted starts and from the neighbouring charges' structures, and then in HSE06 (450 eV) from the best of those, at Γ. Spin–orbit coupling and zero-point motion are left out. Charged cells have Kumagai and Oba's correction, and vertical levels that of Gake et al., both in our own code, with the film's dielectric constants from perturbation theory in r²SCAN, at Γ in one to three of its cells.", "known_error": "In our tests, mostly on vacancies, H and main-group guests in oxides and nitrides, a site's thermodynamic level in HSE06 moved by 0.05 eV in VASP at the same structures (root mean square), by 0.2 in a cell four times as large, and by 0.2 with 60% more starts, which moved a mean of six sites by 0.1. Most hardly moved, and a few by 1 eV or more. Those starts moved HSE06's vertical levels by 0.4 eV, and formation energies in both HSE06 and r²SCAN by 0.2, apart from two sites in Si₃N₄. Where we compared them, HSE06's gaps of such cells lay from about 1.5 eV under measured ones (SiO₂ and AlN) to about 1 over (Nb₂O₅), so whether a level near an edge is in a real film's gap isn't settled.", "check_against_measurements": "In HSE06, eleven vertical levels in amorphous oxides were 0.9 eV from measured absorption, photoemission and detrapping energies (root mean square), which misses our bar of 0.6, though an absorption also has the attraction that these leave out. The error in a change was 1.2 eV, against 2.1 for predicting none. HSE06's thermodynamic levels in two silicate glasses failed against redox potentials in melts: under 80% of pairs were in order, and changes were worse than predicting none. A melt compensates each charge and these cells don't, and the errors follow the defect's charge, by about 1 eV for each unit.", "definitions": "A level is the Fermi level at which two relaxed charges are equal in energy, whatever barrier lies between them. A vertical level keeps the atoms of its first charge, and has no attraction between electron and hole. Each method's edges are its own highest filled and lowest empty levels of the same cell with nothing added. They can be tail states, and they and the film's own traps can lie on the miscoordinated atoms that a fast quench leaves. U is the level at which a charge gains an electron less that at which it loses one. It is given only at sites where every carrier is on or beside the defect, so its mean needn't be the difference of the mean levels. A carrier counts as spread if under about half of it lies in a sphere of 15 atoms' volume. So small a cell can't hold a shallow, hydrogen-like state. A state with no unpaired electron is spin-restricted. Each method has its own state of each charge, which is the lowest that it found, except that one with a spread carrier has to be 0.7 eV lower to count, and one with a carrier trapped elsewhere 0.5 eV. Charges that weren't tried can be lower, as the film itself can trap further carriers. A bond is any contact within 0.45 Å of the covalent radii's sum that no third atom bridges at over 80°. Formation energies have the Fermi level at the method's own valence edge, and exchange atoms with H₂ molecules. They leave out what the glass itself gained, where undoing the defect shows a gain. An atom's spin or share is that in its Voronoi cell.", "charges_tried": ["+1", "0", "−1"], "site": "1 of 6", "place_angstrom": [5.35, 8.35, 9.65], "the_host_cells_atoms_by_number_of_bonds_in_r2scan": {"Al": {"4": 6, "5": 12, "6": 2}, "O": {"3": 49, "4": 20, "5": 1}, "Zr": {"5": 1, "6": 5, "7": 11, "8": 3}}, "structure_before_relaxing_made_from_the_r2scan_host": {"lattice_angstrom": [[10.687, 0.014, -0.02], [0.013, 10.925, -0.003], [-0.019, -0.003, 10.468]], "positions_angstrom": {"Al1": [6.76, 8.61, 7.38], "Al2": [6.93, 5.65, 7.02], "Al3": [1.57, 10.05, 5.78], "Al4": [-0.47, 3.11, 3.59], "Al5": [4.49, 10.68, 9.73], "Al6": [6.2, 10.56, 2.06], "Al7": [4.22, 9.47, 6.69], "Al8": [9.28, 9.75, 7.52], "Al9": [1.66, 5.19, 5.63], "Al10": [7.29, 9.53, 4.71], "Al11": [7.59, 9.87, 10.31], "Al12": [4.49, 6.7, 8.56], "Al13": [7.41, 6.09, 4.16], "Al14": [9.52, 4.32, 1.08], "Al15": [3.92, 2.64, 0.07], "Al16": [1.07, 5.98, 2.55], "Al17": [9.47, 0.79, 5.26], "Al18": [6.32, 3.26, 4.87], "Al19": [4.49, 6.58, 5.16], "Al20": [0.92, 8.93, 2.6], "O21": [3.4, 10.61, 5.44], "O22": [5.0, 8.1, 7.64], "O23": [8.96, 2.8, 2.08], "O24": [4.42, 8.3, 1.84], "O25": [9.03, 2.48, 4.87], "O26": [7.28, 6.44, 2.33], "O27": [1.85, 5.67, 0.85], "O28": [8.64, 0.37, 6.73], "O29": [8.76, 5.89, 5.44], "O30": [1.59, 9.46, 4.12], "O31": [7.3, 7.07, 8.02], "O32": [1.84, 4.18, 7.26], "O33": [-0.1, 4.56, 2.58], "O34": [3.35, 9.39, 9.82], "O35": [4.6, 3.74, 5.22], "O36": [5.9, 10.43, 0.28], "O37": [7.5, 9.87, 8.48], "O38": [0.56, 0.66, 5.73], "O39": [7.86, 1.96, 8.69], "O40": [0.34, 3.85, 5.24], "O41": [8.67, 10.65, 4.12], "O42": [4.57, 6.05, 3.49], "O43": [3.37, 0.95, -0.08], "O44": [6.15, 1.55, 5.48], "O45": [7.76, 4.23, 10.83], "O46": [3.23, 2.04, 6.56], "O47": [9.56, 6.17, 0.76], "O48": [4.72, 6.81, 10.28], "O49": [3.39, 5.73, 6.22], "O50": [5.83, 9.82, 3.61], "O51": [10.38, 10.58, 8.75], "O52": [10.85, 1.46, 3.15], "O53": [6.22, 6.38, 5.51], "O54": [2.86, 2.98, 1.46], "O55": [1.32, 1.43, 8.67], "O56": [3.83, 11.28, 2.9], "O57": [-0.14, 3.57, 10.28], "O58": [8.04, 7.96, 3.96], "O59": [2.02, 7.59, 2.29], "O60": [8.65, 0.41, 0.11], "O61": [5.28, 2.63, 3.27], "O62": [5.44, 5.22, 8.05], "O63": [10.5, 7.3, 3.24], "O64": [6.11, 9.84, 6.15], "O65": [4.06, 8.25, 5.14], "O66": [10.73, 9.19, 6.3], "O67": [0.7, 6.62, 6.08], "O68": [2.1, 5.26, 3.86], "O69": [5.67, 2.58, 10.62], "O70": [5.45, 2.52, 7.94], "O71": [8.13, 8.13, -0.07], "O72": [1.08, 8.46, 9.91], "O73": [8.28, 4.87, 8.16], "O74": [7.13, 3.94, 6.31], "O75": [0.46, 0.96, 0.63], "O76": [10.11, 9.51, 1.95], "O77": [4.85, 10.79, 8.02], "O78": [7.09, 1.13, 2.26], "O79": [2.7, 6.63, 8.82], "O80": [5.02, 4.55, 1.55], "O81": [10.09, 2.78, 7.62], "O82": [0.17, 5.92, 8.7], "O83": [8.25, 8.75, 6.21], "O84": [7.69, 9.65, 1.75], "O85": [3.33, 3.76, 9.31], "O86": [1.99, 10.05, 1.59], "O87": [2.6, 2.41, 3.89], "O88": [2.4, 9.23, 7.21], "O89": [7.17, 4.32, 3.7], "O90": [9.74, 8.08, 8.17], "Zr91": [3.94, 3.85, 7.23], "Zr92": [2.01, 1.23, 2.18], "Zr93": [6.78, 3.53, 9.09], "Zr94": [1.47, 4.69, 9.6], "Zr95": [6.59, 0.8, 7.35], "Zr96": [9.14, 0.49, 2.08], "Zr97": [9.2, 3.98, 6.33], "Zr98": [3.71, 4.08, 3.12], "Zr99": [3.67, 9.29, 3.45], "Zr100": [9.92, 1.6, 9.38], "Zr101": [9.8, 7.68, 5.22], "Zr102": [2.82, 7.72, 0.36], "Zr103": [8.96, 6.59, 9.25], "Zr104": [1.26, 2.2, 6.86], "Zr105": [5.43, 6.49, 1.69], "Zr106": [4.16, 1.43, 4.74], "Zr107": [1.51, 10.52, 9.91], "Zr108": [8.81, 7.86, 1.89], "Zr109": [6.8, 3.1, 1.9], "Zr110": [1.06, 7.73, 7.9], "H111": [5.35, 8.35, 9.65]}}, "gap_in_hse06_ev": 5.54, "gap_in_r2scan_ev": 4.32, "levels": [{"charges": "+1/0", "above_valence_edge_in_hse06_ev": 5.13, "below_conduction_edge_in_hse06_ev": 0.41, "above_valence_edge_in_r2scan_ev": 4.09}, {"charges": "0/−1", "above_valence_edge_in_hse06_ev": 1.96, "below_conduction_edge_in_hse06_ev": 3.58, "above_valence_edge_in_r2scan_ev": 1.18}, {"charges": "+1/−1", "above_valence_edge_in_hse06_ev": 3.55, "below_conduction_edge_in_hse06_ev": 1.99, "above_valence_edge_in_r2scan_ev": 2.64}], "vertical_levels": [{"from_charge": "0", "to_charge": "+1", "above_valence_edge_in_hse06_ev": 0.46, "below_conduction_edge_in_hse06_ev": 5.08}, {"from_charge": "0", "to_charge": "−1", "above_valence_edge_in_hse06_ev": 4.29, "below_conduction_edge_in_hse06_ev": 1.25}, {"from_charge": "−1", "to_charge": "0", "above_valence_edge_in_hse06_ev": 0.45, "below_conduction_edge_in_hse06_ev": 5.09}], "u_by_charge_in_hse06_ev": {"0": -3.17}, "states_in_hse06": [{"charge": "+1", "unpaired_electrons": 0, "carriers": "on or beside the defect", "lowest_of_the_charges_tried_at_fermi_levels": "below 3.55 eV", "formation_energy_in_hse06_ev": -2.81, "formation_energy_in_r2scan_ev": -1.93, "correction_included_in_hse06_ev": 0.12, "bonds_of_the_added_H": "O at 0.99 Å", "unpaired_electrons_tried_in_either_method": [0], "starts": {"HSE06": 1, "r²SCAN": 23}, "largest_force_ev_per_angstrom": 0.014, "relaxed_positions_of_atoms_that_moved_over_0.15_angstrom": {"Al9": [1.43, 5.09, 5.55], "Al12": [4.41, 6.62, 8.4], "O32": [1.93, 4.2, 7.04], "O34": [3.42, 9.41, 9.68], "O49": [3.8, 5.92, 6.67], "O62": [5.57, 5.13, 8.22], "H111": [3.24, 9.19, 8.73]}}, {"charge": "0", "unpaired_electrons": 1, "carriers": "on or beside the defect", "formation_energy_in_hse06_ev": 2.32, "formation_energy_in_r2scan_ev": 2.16, "bonds_of_the_added_H": "Zr at 2.48 Å", "atoms_with_most_spin": [{"atom": "H111", "spin": 0.56}, {"atom": "O45", "spin": 0.27, "from_the_added_atom_angstrom": 1.6, "bonds": "Al at 1.89, Zr at 2.15, Zr at 2.16 Å"}], "unpaired_electrons_tried_in_either_method": [1], "starts": {"HSE06": 1, "r²SCAN": 25}, "largest_force_ev_per_angstrom": 0.016, "relaxed_positions_of_atoms_that_moved_over_0.15_angstrom": {"H111": [7.08, 5.51, 10.48]}}, {"charge": "−1", "unpaired_electrons": 0, "lowest_of_the_charges_tried_at_fermi_levels": "above 3.55 eV", "formation_energy_in_hse06_ev": 4.29, "formation_energy_in_r2scan_ev": 3.34, "correction_included_in_hse06_ev": 0.09, "bonds_of_the_added_H": "Zr at 2.29, Zr at 2.37, Zr at 2.37 Å", "unpaired_electrons_tried_in_either_method": [0], "starts": {"HSE06": 1, "r²SCAN": 16}, "largest_force_ev_per_angstrom": 0.017, "relaxed_positions_of_atoms_that_moved_over_0.15_angstrom": {"O23": [9.04, 2.74, 2.22], "O45": [7.98, 3.8, 10.81], "O48": [4.56, 6.84, 10.22], "Zr105": [5.5, 6.42, 1.49], "H111": [6.8, 5.76, 10.21]}}]}